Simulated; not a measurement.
{"formula": "LaSc4S6", "space_group": "Cmcm", "property": "electric field gradients and quadrupole couplings", "method": {"name": "r²SCAN", "program": "dft", "known_error": "In our tests on 74 crystals, 83 quadrupole couplings of various elements lay typically 10% from the measured ones, and within 25% four times in five, though small ones can be far off."}, "notes": ["The gradients are for atoms at rest. Vzz is the tensor's principal value of largest size. A coupling is the size of eQVzz/h, for the isotope's tabulated quadrupole moment Q (Stone, IAEA, INDC(NDS)-0833, 2021). A site's number counts its element's sites in the structure's order."], "caution": "Some of these results are doubtful; see the notes after them.", "structure": {"cell": {"a": 3.759, "b": 12.199, "c": 19.07}, "sites": [["La", "4c", 0, 0.1561, 0.25], ["Sc", "8f", 0, 0.0947, 0.6232], ["Sc", "8f", 0, 0.3589, 0.5393], ["S", "4a", 0, 0, 0], ["S", "4c", 0, 0.8313, 0.25], ["S", "8f", 0, 0.2683, 0.0863], ["S", "8f", 0, 0.4586, 0.6586]], "relaxed_in": "r²SCAN", "starting_structure": "a calculated one from the Alexandria database"}, "values": {"sites": {"La": {"Vzz_1e21_V_per_m2": 12.9, "asymmetry": 0.58, "isotope": "139La", "quadrupole_coupling_size_MHz": 64.2, "highest_NQR_line_MHz": 13.3}, "Sc1": {"Vzz_1e21_V_per_m2": 0.48, "asymmetry": 0.72, "Vzz_axis": "at 32° to its shortest bond (to S)", "isotope": "45Sc", "quadrupole_coupling_size_MHz": 2.58, "highest_NQR_line_MHz": 0.522}, "Sc2": {"Vzz_1e21_V_per_m2": -1.63, "asymmetry": 0.18, "Vzz_axis": "towards a neighbouring S", "isotope": "45Sc", "quadrupole_coupling_size_MHz": 8.67, "highest_NQR_line_MHz": 1.85}, "S1": {"Vzz_1e21_V_per_m2": -1.11, "asymmetry": 0.04, "isotope": "33S", "quadrupole_coupling_size_MHz": 1.86, "highest_NQR_line_MHz": 0.928}, "S2": {"Vzz_1e21_V_per_m2": -2.59, "asymmetry": 0.57, "isotope": "33S", "quadrupole_coupling_size_MHz": 4.34, "highest_NQR_line_MHz": 2.29}, "S3": {"Vzz_1e21_V_per_m2": -0.77, "asymmetry": 0.09, "isotope": "33S", "quadrupole_coupling_size_MHz": 1.29, "highest_NQR_line_MHz": 0.645}, "S4": {"Vzz_1e21_V_per_m2": -1.73, "asymmetry": 0.13, "isotope": "33S", "quadrupole_coupling_size_MHz": 2.9, "highest_NQR_line_MHz": 1.45}}}, "ground_state": {"method": "r²SCAN", "program": "dft", "energy_above_hull_meV_per_atom": 15, "magnetic_order": "none"}, "notes_on_the_results": {"notes": ["At Sc1, a coarser mesh of k-points changes the gradient by 7%.", "At La, S1, S2, S3 and S4, a coarser mesh of k-points may change the gradient by up to a quarter, or by 0.04 × 10²¹ V/m² where it is small."]}, "run_times": {"this_property": ["r²SCAN single point with electric field gradients, 2 runs (22 atoms): 18 s (216 k-points) and 29 s (432 k-points) on 16 vCPUs (AMD EPYC)."]}}